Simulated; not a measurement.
{"formula": "AcBiPa2O8", "space_group": "Pmmm", "property": "Bader charges", "method": {"name": "r²SCAN, with Bader's analysis of the density", "program": "our DFT code", "known_error": "In our tests on over 100 crystals, our DFT code's and VASP's mean charges of an element differed by 0.01 e in the median, and by about 0.3 e at most, in perchlorates, where our DFT code's match a calculation with all the electrons."}, "notes": ["Sites are numbered by element in the order of the structure's list, and are given only where an element's atoms differ by 0.05 e or more.", "A Bader charge is not an oxidation state: in a salt it's usually smaller, and in an alloy it also counts how the atoms share the space.", "Our own script averages the atoms' charges, and gives any maximum of the density on a bond between two like atoms of a non-metal or metalloid to those atoms.", "The values leave out spin–orbit coupling.", "The remaining notes are on the crystal's structure and ground state.", "Few compounds of Pa have been made, so a missing competing phase is likelier than usual.", "Where empty 5f levels set the gap, that in r²SCAN can be far narrower than a hybrid functional's, and we haven't tested it against measurement."], "values": {"mean_charges_e": {"Bi": 2.04, "Ac": 2.28, "Pa": 2.97, "O": -1.28}, "charges_of_unlike_sites_e": {"O1": -1.25, "O2": -1.31, "O3": -1.28}, "mean_basin_volumes_Å3": {"Bi": 16.9, "Ac": 19.8, "Pa": 15.4, "O": 12.9}}, "structure": {"cell": {"a": 3.882, "b": 5.687, "c": 7.724}, "sites": [["Bi", "1a", 0, 0, 0], ["Ac", "1c", 0, 0, 0.5], ["Pa", "2t", 0.5, 0.5, 0.2468], ["O", "2o", 0.5, 0.2696, 0], ["O", "2p", 0.5, 0.2805, 0.5], ["O", "4u", 0, 0.2759, 0.2431]], "relaxed_in": "r²SCAN", "starting_structure": "a calculated one from the Alexandria database"}, "ground_state": {"method": "r²SCAN", "program": "our DFT code", "energy_above_hull_meV_per_atom": 47, "magnetic_order": "none"}, "run_times": {"this_property": ["Our DFT code, r²SCAN single point with Bader charges (12 atoms, 240 k-points): 59 s on 4 vCPUs (Intel Xeon)."]}}